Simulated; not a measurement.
{"material": "amorphous SiO₂/largely crystalline HfO₂ with an oxide layer of 50% Sr and 50% Ta", "family": "dipole layers between amorphous silica and largely crystalline hafnia", "design": {"dopant": "Ta", "codopant": "Sr", "share": 50}, "added_cations_1e14_per_cm2": {"Sr": 3.63, "Ta": 3.63}, "method": "Learned potentials made this structure. NEP89 quenched the two films, and PET-MAD relaxed them, and then, with every mass set to 25 u, melted the middle of the stack at 5000 K, held it at 3200 K for 4.5 ps, cooled it to 1400 K in 9 ps and then to 100 K, and relaxed it. r²SCAN at 500 eV (PAW, Γ point, dipole correction) then relaxed it for up to 12 steps, towards 0.12 eV/Å. Atoms tagged 0 stayed where the potentials put them, and those tagged 2 moved as one body. The undoped stacks' and crystalline oxides' values were calculated beforehand in the DFT code, with the same PAW files. A threshold shift is the vacuum step of a blank, which is the same stack with a layer of HfO₂, less this stack's.", "check_against_measurements": "This method missed its check: for six elements, differences between mean shifts were 0.32 V off, where 0.25 was allowed and predicting no change gives 0.44. That supports a large change's direction, and not its size. The other quantities are unchecked. Measured with Sr alone, in other stacks: the most negative of five caps of unknown dose (Kirsch et al., Applied Physics Letters, 2008), whose shifts were 0.25 to 0.6 V in size (Sivasubramani et al., VLSI Symposium 2007).", "limits": "There is no silicon channel, gate metal or fixed charge, and the layer was put at the interface by hand. The potentials have no explicit long-range electrostatics. PET-MAD's energies favour large dipoles more than r²SCAN's do, so it probably exaggerates differences between layers. The slab's free faces can set its gap. The melt's height is fixed by an assumed volume for each oxide, which the added thickness mostly repeats.", "note": "This is one small glass. Its step scatters from glass to glass by 0.6 to 1.2 V, depending on the layer, so only the mean of many is a prediction. A state's shares are as the DFT code divides it among the atoms, and another division would give other shares.", "zero_of_the_shifts": "The blank only adds HfO₂ to HfO₂, which should shift nothing, yet its vacuum step lies 0.26 ± 0.05 V from that of the stack with no layer, for an unknown cause. So the zero of these shifts is unsure by about that much, and those from the blank were mostly more negative than the measured ones.", "threshold_shift_of_all_cells_V": {"mean": -0.627, "standard_error": 0.074, "cells": 128, "mean_from_the_stack_with_no_layer": -0.362}, "r2SCAN": {"vacuum_step_hafnia_less_silica_eV": -2.339, "slab_gap_eV": 3.465, "highest_filled_state_shares": {"O": 0.95, "Si": 0.03, "Hf": 0.0, "Sr": 0.01, "Ta": 0.0}, "lowest_empty_state_shares": {"O": 0.4, "Si": 0.0, "Hf": 0.6, "Sr": 0.0, "Ta": 0.0}, "threshold_shift_V": 0.395, "largest_force_left_eV_per_angstrom": 0.177, "dopants": {"Sr": {"effective_coordination_number": 5.64, "oxygen_bond_angstrom": 2.593, "share_of_its_oxygens_on_Si": 0.48, "share_of_its_oxygens_on_Hf": 0.33}, "Ta": {"effective_coordination_number": 4.56, "oxygen_bond_angstrom": 1.906, "share_of_its_oxygens_on_Si": 0.28, "share_of_its_oxygens_on_Hf": 0.39}}, "Si_O_Si_bridges": 46, "oxygens_on_one_Si": 6, "O_O_bonds": 0}, "structure_from_the_learned_potentials": {"cell_angstrom": [10.5, 10.5, 30.0], "elements": "O O O O O Si Si O Si Si Si Si O O O O O O Si O O O Si O Si Si O Si Si O O O O O O Si O O O O Si O O O O Si Si Si O O O Si Si Si O O O O O O O Si O O O Si O O Si Si O O Hf Hf O Hf Hf O Hf O O O O O Hf O O O O Hf O O Hf Hf Hf Hf Hf O Hf O O Hf Hf O O O O O O O O Hf O O Hf O Hf O O O O O Hf O O Hf O O O O O Hf O O O O Hf O Hf O O O Hf O O Sr Sr O Ta O O Sr O O O O Ta O Ta O Sr O O O O Ta", "tags": "1110001010101101001111000100110001011100111010110101001111011100011100002121211222111211111221211111222121112222222222212111111221222111211212221111111111111111111111", "positions_angstrom": [[7.312, 0.709, 9.997], [1.126, 7.962, 9.782], [9.456, 8.422, 12.934], [3.056, 2.138, 5.56], [9.836, 2.84, 7.852], [6.588, 8.017, 8.809], [9.057, 6.936, 12.288], [6.633, 6.939, 7.605], [2.692, 8.235, 9.54], [5.746, 5.693, 7.117], [5.563, 3.578, 11.74], [9.728, 3.36, 6.298], [9.288, 9.743, 10.815], [1.758, 5.629, 17.041], [7.892, 8.933, 8.654], [2.45, 1.627, 11.808], [4.562, 0.267, 6.727], [6.863, 2.815, 7.792], [6.068, 6.699, 11.696], [10.389, 0.942, 12.303], [6.992, 3.481, 12.401], [6.346, 7.196, 10.189], [1.737, 2.535, 6.393], [1.404, 1.349, 7.469], [3.181, 6.99, 6.972], [0.474, 6.524, 10.128], [0.522, 5.616, 8.801], [4.098, 9.515, 7.593], [9.296, 10.14, 12.473], [3.732, 10.199, 12.709], [2.936, 9.624, 8.745], [5.341, 8.984, 8.482], [10.031, 4.957, 6.423], [9.466, 10.432, 14.205], [1.696, 6.51, 6.571], [0.911, 1.939, 11.526], [3.413, 8.258, 10.956], [0.53, 3.416, 12.206], [3.284, 7.019, 8.607], [5.412, 4.876, 8.478], [3.82, 1.462, 12.729], [0.57, 1.843, 9.945], [5.285, 5.285, 11.749], [1.871, 3.975, 7.162], [4.21, 3.223, 12.662], [6.883, 3.196, 6.198], [0.772, 4.991, 12.643], [3.998, 0.802, 15.709], [3.531, 8.483, 6.471], [1.641, 5.288, 13.975], [0.426, 2.668, 5.437], [4.444, 9.005, 11.942], [5.512, 3.273, 8.592], [0.095, 1.511, 8.425], [9.49, 6.814, 10.716], [7.482, 6.696, 12.474], [1.318, 5.781, 11.322], [9.776, 5.62, 12.969], [6.562, 4.777, 6.068], [5.405, 1.372, 12.043], [7.753, 0.312, 12.544], [8.51, 10.195, 9.471], [9.449, 0.382, 8.327], [4.343, 6.039, 6.392], [8.344, 2.953, 5.59], [6.566, 0.431, 11.429], [5.448, 3.057, 10.176], [5.779, 9.542, 11.189], [0.892, 5.282, 7.263], [4.426, 1.811, 6.35], [4.299, 2.592, 7.774], [5.72, 2.302, 5.502], [7.387, 1.692, 24.133], [0.362, 2.689, 20.388], [2.134, 0.549, 24.552], [0.415, 8.087, 20.509], [3.886, 1.699, 24.132], [9.282, 9.342, 20.88], [9.276, 10.396, 18.929], [2.131, 5.802, 24.56], [0.383, 2.952, 22.554], [9.134, 8.242, 24.501], [5.543, 9.256, 20.836], [0.495, 1.294, 18.631], [3.937, 2.599, 20.492], [5.638, 0.549, 24.555], [0.406, 4.192, 19.037], [4.831, 10.019, 15.093], [2.087, 1.552, 20.643], [7.364, 2.537, 20.474], [9.103, 1.492, 20.311], [0.381, 5.478, 22.745], [3.881, 6.952, 24.13], [2.2, 0.166, 19.157], [9.134, 9.61, 23.023], [5.574, 5.266, 19.074], [7.391, 7.834, 20.408], [5.658, 4.048, 20.805], [8.971, 5.162, 19.078], [1.957, 6.776, 20.242], [9.131, 5.8, 24.563], [0.383, 1.695, 24.133], [5.635, 9.614, 23.027], [7.436, 3.776, 18.84], [5.633, 5.805, 24.559], [2.125, 9.359, 20.914], [5.596, 6.78, 20.634], [2.175, 4.069, 20.896], [7.386, 0.227, 22.735], [5.633, 2.991, 24.507], [9.135, 2.987, 24.515], [2.133, 9.616, 23.024], [2.13, 8.244, 24.496], [0.383, 8.204, 22.543], [7.384, 6.95, 24.132], [0.383, 0.231, 22.737], [9.133, 4.36, 23.04], [7.393, 2.95, 22.554], [5.63, 8.245, 24.502], [3.974, 1.17, 19.018], [3.884, 8.204, 22.544], [9.213, 9.995, 16.936], [2.279, 5.127, 19.056], [3.927, 6.448, 18.759], [0.906, 9.218, 15.647], [5.588, 10.396, 19.152], [0.533, 9.211, 18.841], [7.388, 8.199, 22.545], [3.883, 5.477, 22.747], [5.706, 1.448, 20.757], [3.887, 0.23, 22.739], [5.634, 4.365, 23.037], [2.136, 2.99, 24.507], [7.012, 1.352, 18.526], [9.078, 4.012, 20.884], [5.754, 4.477, 17.129], [0.382, 6.952, 24.129], [5.718, 9.172, 17.468], [3.854, 7.842, 20.407], [9.132, 0.544, 24.553], [9.35, 6.804, 20.252], [7.386, 5.476, 22.746], [2.131, 4.363, 23.036], [3.886, 2.952, 22.55], [5.127, 1.74, 16.42], [4.076, 5.295, 14.056], [0.616, 1.244, 15.991], [5.096, 7.655, 12.68], [9.61, 8.914, 15.361], [3.418, 1.564, 14.383], [7.617, 8.325, 15.288], [8.709, 2.695, 13.637], [0.009, 3.583, 15.291], [7.832, 2.677, 15.918], [10.103, 7.004, 15.28], [3.66, 9.158, 18.921], [0.275, 5.328, 15.855], [3.846, 3.882, 18.932], [6.558, 2.768, 17.142], [7.51, 9.364, 19.17], [2.681, 8.105, 16.815], [7.302, 6.391, 18.897], [9.456, 5.334, 17.188], [4.683, 7.155, 15.621], [2.821, 0.382, 16.752], [5.845, 8.578, 15.765]]}, "structure_after_r2SCAN": {"cell_angstrom": [10.5, 10.5, 30.0], "elements": "O O O O O Si Si O Si Si Si Si O O O O O O Si O O O Si O Si Si O Si Si O O O O O O Si O O O O Si O O O O Si Si Si O O O Si Si Si O O O O O O O Si O O O Si O O Si Si O O Hf Hf O Hf Hf O Hf O O O O O Hf O O O O Hf O O Hf Hf Hf Hf Hf O Hf O O Hf Hf O O O O O O O O Hf O O Hf O Hf O O O O O Hf O O Hf O O O O O Hf O O O O Hf O Hf O O O Hf O O Sr Sr O Ta O O Sr O O O O Ta O Ta O Sr O O O O Ta", "tags": "1110001010101101001111000100110001011100111010110101001111011100011100002121211222111211111221211111222121112222222222212111111221222111211212221111111111111111111111", "positions_angstrom": [[7.399, 0.747, 9.994], [1.175, 7.971, 9.846], [9.582, 8.209, 12.828], [3.056, 2.138, 5.56], [9.836, 2.84, 7.852], [6.588, 8.017, 8.809], [9.128, 6.732, 12.222], [6.633, 6.939, 7.605], [2.74, 8.226, 9.556], [5.746, 5.693, 7.117], [5.503, 3.64, 11.731], [9.728, 3.36, 6.298], [9.332, 9.668, 10.78], [2.251, 4.838, 16.647], [7.892, 8.933, 8.654], [2.508, 1.526, 11.729], [4.562, 0.267, 6.727], [6.863, 2.815, 7.792], [6.124, 6.62, 11.674], [10.458, 0.866, 12.281], [6.858, 3.513, 12.542], [6.403, 7.176, 10.185], [1.737, 2.535, 6.393], [1.404, 1.349, 7.469], [3.181, 6.99, 6.972], [0.547, 6.51, 10.115], [0.522, 5.616, 8.801], [4.098, 9.515, 7.593], [9.349, 10.051, 12.416], [3.759, 10.125, 12.555], [2.936, 9.624, 8.745], [5.341, 8.984, 8.482], [10.031, 4.957, 6.423], [9.493, 10.189, 14.096], [1.696, 6.51, 6.571], [0.979, 1.844, 11.474], [3.554, 8.129, 10.924], [0.611, 3.342, 12.059], [3.284, 7.019, 8.607], [5.412, 4.876, 8.478], [3.885, 1.354, 12.629], [0.587, 1.782, 9.925], [5.227, 5.292, 11.68], [1.871, 3.975, 7.162], [4.189, 3.115, 12.622], [6.883, 3.196, 6.198], [0.948, 4.875, 12.524], [4.157, 0.295, 15.463], [3.531, 8.483, 6.471], [1.863, 5.029, 13.844], [0.426, 2.668, 5.437], [4.559, 8.954, 11.861], [5.512, 3.273, 8.592], [0.095, 1.511, 8.425], [9.537, 6.68, 10.66], [7.565, 6.448, 12.393], [1.432, 5.751, 11.259], [9.933, 5.469, 12.932], [6.562, 4.777, 6.068], [5.477, 1.283, 12.059], [7.805, 0.235, 12.493], [8.539, 10.176, 9.456], [9.449, 0.382, 8.327], [4.343, 6.039, 6.392], [8.344, 2.953, 5.59], [6.621, 0.395, 11.383], [5.471, 3.044, 10.188], [5.834, 9.537, 11.041], [0.892, 5.282, 7.263], [4.426, 1.811, 6.35], [4.299, 2.592, 7.774], [5.72, 2.302, 5.502], [7.788, 0.833, 23.737], [0.746, 1.895, 19.983], [2.535, -0.311, 24.156], [0.824, 7.294, 20.101], [4.287, 0.84, 23.736], [9.683, 8.539, 20.49], [9.684, 9.636, 18.617], [2.532, 4.943, 24.164], [0.785, 2.093, 22.158], [9.535, 7.382, 24.105], [5.922, 8.441, 20.41], [0.835, 0.544, 18.306], [4.325, 1.781, 20.1], [6.04, -0.311, 24.159], [0.79, 3.411, 18.631], [4.802, 9.459, 14.78], [2.48, 0.75, 20.234], [7.716, 1.75, 20.078], [9.457, 0.706, 19.961], [0.783, 4.618, 22.349], [4.283, 6.093, 23.734], [2.595, -0.594, 18.704], [9.536, 8.75, 22.627], [5.968, 4.518, 18.751], [7.759, 7.069, 20.018], [6.052, 3.238, 20.436], [9.355, 4.42, 18.754], [2.321, 5.963, 19.859], [9.533, 4.941, 24.167], [0.784, 0.836, 23.737], [6.036, 8.754, 22.631], [7.783, 3.061, 18.455], [6.035, 4.945, 24.163], [2.539, 8.53, 20.505], [5.974, 5.985, 20.271], [2.569, 3.25, 20.496], [7.788, -0.632, 22.339], [6.034, 2.131, 24.111], [9.536, 2.128, 24.119], [2.534, 8.756, 22.628], [2.532, 7.384, 24.1], [0.784, 7.344, 22.147], [7.786, 6.09, 23.736], [0.784, -0.629, 22.341], [9.535, 3.5, 22.644], [7.794, 2.09, 22.158], [6.031, 7.385, 24.106], [4.379, 0.378, 18.641], [4.286, 7.345, 22.148], [9.552, 9.437, 16.636], [2.68, 4.336, 18.691], [4.313, 5.638, 18.426], [1.152, 9.017, 14.936], [5.984, 9.607, 18.719], [0.929, 8.428, 18.416], [7.79, 7.34, 22.149], [4.284, 4.617, 22.351], [6.095, 0.636, 20.397], [4.288, -0.629, 22.343], [6.035, 3.505, 22.641], [2.537, 2.13, 24.111], [7.331, 0.656, 18.154], [9.474, 3.205, 20.498], [6.084, 3.807, 16.712], [0.783, 6.092, 23.733], [6.124, 8.678, 16.903], [4.223, 7.077, 19.966], [9.534, -0.316, 24.157], [9.732, 6.028, 19.913], [7.787, 4.617, 22.35], [2.532, 3.503, 22.64], [4.287, 2.093, 22.154], [5.399, 1.138, 16.107], [4.375, 4.227, 14.829], [0.755, 0.847, 15.603], [5.359, 7.736, 12.69], [9.867, 8.498, 15.007], [3.551, 1.34, 14.33], [7.887, 7.829, 14.89], [8.798, 2.668, 13.358], [0.236, 3.175, 14.936], [8.196, 2.004, 15.604], [10.666, 6.696, 15.314], [4.045, 8.367, 18.444], [0.66, 4.841, 15.583], [4.252, 3.081, 18.539], [6.904, 2.081, 16.8], [7.887, 8.603, 18.779], [2.714, 7.652, 16.048], [7.68, 5.636, 18.545], [9.845, 4.817, 16.923], [4.96, 6.568, 15.347], [2.992, -0.155, 16.515], [6.056, 8.035, 15.203]]}, "run_times": ["melt and quench of 2 cells with the learned potential PET-MAD, 64 runs (166 atoms): 3,141 to 6,192 s each on 4 vCPUs (AMD EPYC).", "r²SCAN relaxation, 128 runs (166 atoms): 117 to 1,399 s each on 16 vCPUs (AMD EPYC, Intel Xeon).", "HSE06 single point, 4 runs (166 atoms): 472 to 750 s each on 16 vCPUs (AMD EPYC, Intel Xeon)."]}